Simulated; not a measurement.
{"formula": "CuZn2AlS4", "space_group": "I-42m", "property": "point defect", "of": {"defect": "Cu on Zn's site"}, "method": {"name": "DD-RSH-CAM supercell at one k-point, with the atoms held where r²SCAN left them after a search in PBEsol, and corrected for its size", "program": "VASP 6.6.1, with our DFT code for the band gap and the permittivities, and pydefect 0.10.1 for the correction", "known_error": "This sort of defect wasn't checked systematically, but donors' levels deeper than 0.1 eV were 0.4 eV from measured ones on average, and anion vacancies' 0.2 eV."}, "notes": ["Where Cu has a partly filled d or f shell, its levels are less sure, since its structures and spins are r²SCAN's, and a hybrid too can misplace such a shell.", "Each charge's spin was chosen in PBEsol, at a k-point that splits degenerate levels, so a higher one may be the true one. Only the nearest neighbours are listed, so longer bonds may be left out.", "The remaining notes are on the crystal's structure and ground state.", "r²SCAN puts Cu's and Ag's filled d levels too high, so such a compound's gap is typically 0.6 to 1.1 eV too narrow, and can close."], "structure": {"cell": {"a": 5.343, "c": 10.63}, "sites": [["Cu", "2a", 0, 0, 0], ["Zn", "4d", 0, 0.5, 0.25], ["Al", "2b", 0, 0, 0.5], ["S", "8i", 0.2463, 0.2463, 0.3786]], "relaxed_in": "r²SCAN", "starting_structure": "a calculated one, made by putting other elements into a structure from the Materials Project or the Crystallography Open Database and relaxing it with the learned potential PET-OMat"}, "values": {"host_band_gap_eV": 3.94, "stable_charges": [1, 0, -1], "transition_levels": [{"charges": "+1/0", "above_valence_band_eV": 0.87, "below_conduction_band_eV": 3.07}, {"charges": "0/-1", "above_valence_band_eV": 1.9, "below_conduction_band_eV": 2.04}]}, "ground_state": {"method": "r²SCAN", "program": "our DFT code", "energy_above_hull_meV_per_atom": 1, "magnetic_order": "none"}, "notes_on_the_results": {"notes": ["Charges from +1 to −3 were calculated, in a supercell of 48 atoms whose images lie 10.0 Å apart. There, at one mean-value k-point, away from Γ, VASP relaxed 13 defect structures with PBEsol, and then, with r²SCAN, the best at each charge that the defect held. A relaxation stops, often at its first step in the second functional, once it is predicted to gain under 4 meV more in the first or 8 meV in the second, and that gain is counted. One that runs out of steps may have up to 50 meV left. The size correction (after Kumagai and Oba) uses a static permittivity of 8.3.", "VASP then ran DD-RSH-CAM on four of the defect's structures and on the perfect cell, with the atoms held. Those are the states that were stable in r²SCAN or might become so, and the hybrid hasn't tested any other charge. The valence-band top is the perfect cell's highest level, moved by r²SCAN's step from its k-point to the true top, and the gap of 3.9 eV is DD-RSH-CAM's by our DFT code. DD-RSH-CAM's share of exact exchange falls from 100% at short range to 18% at long range, which is the inverse of the crystal's electronic permittivity, and is half way between at 0.4 Å. In our tests DD-RSH-CAM gives Cu₂O its measured gap, but makes those of CuCl, CuBr and CuI 0.5 to 0.8 eV too wide.", "As the Fermi level rises through the gap, the defect's charge goes from +1 to 0, then −1. (+1/0) lies 0.87 eV above the valence-band top and 3.07 eV below the conduction-band bottom. (0/−1) lies 1.90 eV above the valence-band top and 2.04 eV below the conduction-band bottom.", "Counting from the valence-band top, the study from r²SCAN's energies, in HSE06's gap of 3.1 eV, has (0/−1) at 1.09 eV. That puts (0/−1) 1.99 eV below HSE06's conduction-band bottom.", "At a charge of −1, it has 4 S at 2.29 Å, where Zn had 4 S at 2.33 Å. At a charge of 0, with one unpaired electron and 93% of the atoms' spin on one Cu, it has 4 S at 2.30 to 2.33 Å, where Zn had 4 S at 2.33 Å. At a charge of +1, with two unpaired electrons and 92% of the atoms' spin on two Cu, it has 4 S at 2.30 Å, where Zn had 4 S at 2.33 Å."]}, "run_times": {"this_property": ["Our DFT code, r²SCAN DFPT permittivity and Born charges with their ground state (8 atoms, 5×5×5 k-mesh, further k-points of its own for the field's response): 48 s on 4 vCPUs (Intel Xeon Platinum 8259CL).", "Our DFT code, RPA@r²SCAN dielectric matrix at one q-point with its ground state (8 atoms, 4 k-points, 633 empty bands, 150 eV screening cutoff): 10 s on 16 vCPUs (AMD EPYC).", "Our DFT code, DD-RSH-CAM single point (8 atoms, 75 k-points): 26 s on 16 vCPUs (Intel Xeon).", "Our DFT code, r²SCAN single point (8 atoms, 75 k-points): 4 s on 4 vCPUs (AMD EPYC).", "Our DFT code, HSE06 single point (8 atoms, 75 k-points): 24 s on 16 vCPUs (AMD EPYC).", "Our DFT code, r²SCAN single point with band energies (8 atoms, 147 k-points, bands at 4 k-points): 7 s on 4 vCPUs (AMD EPYC).", "Our DFT code, r²SCAN DFPT Γ-point phonons, permittivity and Born charges with their ground state (8 atoms, 5×5×5 k-mesh, further k-points of its own for the field's response): 45 s on 4 vCPUs (AMD EPYC 9R45).", "pydefect, finite-size charge corrections, 22 runs: 2 to 3 s each on 4 vCPUs (AMD EPYC), summing to 56 s.", "Its runs, timed or not, include those on the perfect crystal, and the semilocal search for the defect's structures."]}}